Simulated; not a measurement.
{"formula": "BiTiTaO6", "space_group": "P-31c", "property": "spin–orbit splittings at the band edges", "method": {"name": "r²SCAN with spin–orbit coupling", "program": "dft", "known_error": "In our tests on 11 semiconductors with no atom heavier than tellurium, r²SCAN's split-off energies were typically 5% under the measured ones (in Carrier and Wei, arXiv:cond-mat/0403409), while its gaps are usually too narrow, and its spin splittings have had only one test against measurement (Sakano et al., arXiv:1205.3005)."}, "notes": ["The bands, and so the gap, were made self-consistent with spin–orbit coupling, with no atom moved.", "The crystal has an inversion, which with time reversal keeps every level twofold, so no band's spins are split.", "Coordinates of k are in the reciprocal axes of the conventional cell.", "The remaining notes are on the crystal's structure and ground state.", "With spin–orbit coupling a gap in r²SCAN is usually too narrow, so it needn't be nearer the real one than the gap without."], "structure": {"cell": {"a": 5.217, "c": 9.897}, "sites": [["Bi", "2b", 0, 0, 0], ["Ti", "2c", "1/3", "2/3", 0.25], ["Ta", "2d", "2/3", "1/3", 0.25], ["O", "12i", 0.0032, 0.3707, 0.1413]], "relaxed_in": "r²SCAN", "starting_structure": "a calculated one from the Alexandria database"}, "values": {"r²SCAN_gap_without_the_coupling_eV": 2.12, "r²SCAN_gap_with_the_coupling_eV": 1.85, "valence_top_at": "Γ", "conduction_bottom_at": "near k = (0.33, 0.33, 0.42)", "valence_spin_splitting_meV": 0, "valence_spin_splitting_coefficient_α_eV_Å": 0, "conduction_spin_splitting_meV": 0, "conduction_spin_splitting_coefficient_α_eV_Å": 0}, "ground_state": {"method": "r²SCAN", "program": "dft", "energy_above_hull_meV_per_atom": 21, "magnetic_order": "none"}, "notes_on_the_results": {"notes": ["Without the coupling, neither edge is a threefold level that lies clear of the other bands, so no split-off energy is given.", "The remaining notes are on the crystal's structure and ground state.", "Without spin–orbit coupling, a wide gap in r²SCAN of an oxide of Bi is typically within about 10% of the measured edge of absorption."]}, "run_times": {"this_property": ["r²SCAN+SOC single point with band energies (18 atoms, 48 k-points, with a search for the band edges over many further k-points): 15 s on 16 vCPUs (AMD EPYC)."]}}